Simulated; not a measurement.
{"formula": "Na3AlH6", "space_group": "P2_1/c", "property": "band gap", "method": {"name": "HSE06, without phonons or spin–orbit coupling, but for the values that name the coupling", "program": "dft", "known_error": "In our tests on 150 semiconductors to which it gave 1 to 4 eV, HSE06 missed the measured gap by 0.3 eV on average, and was up to about 1 eV too narrow in ionic ones."}, "values": {"band_gap_eV": 4.0, "gap_type": "direct", "valence_top_at": "Γ", "conduction_bottom_at": "Γ", "least_direct_gap_eV": 4.0, "band_gap_with_spin_orbit_eV": 4.0}, "structure": {"cell": {"a": 5.312, "b": 5.503, "c": 9.297, "beta": 124.8}, "sites": [["Na", "2a", 0, 0, 0], ["Na", "4e", 0.2581, 0.0482, 0.7474], ["Al", "2d", 0.5, 0, 0.5], ["H", "4e", 0.1841, 0.045, 0.283], ["H", "4e", 0.2732, 0.6699, 0.0443], ["H", "4e", 0.3994, 0.2327, 0.0612]], "relaxed_in": "r²SCAN", "starting_structure": "a measured one, of the deuterated compound, from the Crystallography Open Database"}, "ground_state": {"method": "r²SCAN", "program": "dft", "energy_above_hull_meV_per_atom": 0, "band_gap_eV": 3.54, "magnetic_order": "none"}, "notes_on_the_results": {"notes": ["Spin–orbit coupling doesn't change the gap in r²SCAN on this structure, and so is taken not to change HSE06's."]}, "run_times": {"this_property": ["HSE06 single point with band energies (20 atoms, 24 k-points, bands at 5 k-points): 12 s on 16 vCPUs (AMD EPYC).", "r²SCAN+SOC single point with band energies (20 atoms, 36 k-points, with a search for the band edges over many further k-points): 9 s on 16 vCPUs (AMD EPYC).", "Together these used 5.6 vCPU-minutes.", "Of these, the runs added for a study of the band edges with spin–orbit coupling (methods run: r²SCAN+SOC) used 2.4 vCPU-minutes.", "A calculation may also rest on runs that weren't added for it."]}}